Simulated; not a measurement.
{"series": "The ions of MnI(CO)ₙ, in the gas", "what_changes": "the number of CO ligands, n", "about": "These values are gathered from the members' own records, and the series may have further members that aren't given here. A pair of members is compared in the methods that have both. The methods disagree on it if two put it in opposite orders, each by more than any stated margin, and it's otherwise too close to tell if one is within that margin. Signs are counted likewise. A percentage is null where the mean size is within the margin. Agreement between methods doesn't show that they're right.", "quantities": [{"quantity": "the vertical ionisation energy, in eV", "methods_and_checks": ["Single points in PySCF, in a triple-zeta basis with diffuse functions (quadruple zeta for CCSD(T)), on ωB97X-D3(BJ) structures, with a shared spin–orbit shift and, unless the value is vertical, zero-point energy. A member may never have been made. The check that follows covers only the members that are marked as within it. On 24 measured vertical ionisation energies of transition metals' compounds (d⁰ and d¹⁰ halides and oxides, metallocenes and two carbonyls), ωB97M-V is off by a mean of 0.22 eV (2.3%), which passes the limit of 5% that was set beforehand, as do its trends."], "members": [{"member": "MnI", "ωB97M-V": 7.57, "PBE0-D3(BJ)": 7.63, "r²SCAN-D4": 7.7, "B2GP-PLYP-D3(BJ)": 7.59, "CCSD(T)": 7.66}, {"member": "MnI(CO)", "note": "In the reference determinant of CCSD(T), MnI(CO) is a mixture of spins (⟨S²⟩ is 6.60, against 6.00 for a pure quintet), which makes CCSD(T) and B2GP-PLYP-D3(BJ) less sure.", "ωB97M-V": 7.56, "PBE0-D3(BJ)": 7.56, "r²SCAN-D4": 7.58, "B2GP-PLYP-D3(BJ)": 7.19, "CCSD(T)": 7.27}, {"member": "MnI(CO)2", "note": "In the reference determinant of B2GP-PLYP-D3(BJ), MnI(CO)2 is a mixture of spins (⟨S²⟩ is 6.57, against 6.00 for a pure quintet), which makes B2GP-PLYP-D3(BJ) less sure.", "ωB97M-V": 7.45, "PBE0-D3(BJ)": 7.56, "r²SCAN-D4": 7.68, "B2GP-PLYP-D3(BJ)": 7.15, "CCSD(T)": 7.16}, {"member": "MnI(CO)3", "note": "The double hybrid lies 0.61 eV outside the other functionals' range for this value. Either side may be wrong, as where one determinant describes a species badly. The quintet of MnI(CO)3 lies too close to its singlet to be sure of its spin.", "ωB97M-V": 8.96, "PBE0-D3(BJ)": 8.93, "r²SCAN-D4": 9.01, "B2GP-PLYP-D3(BJ)": 9.62, "CCSD(T)": 9.08}, {"member": "MnI(CO)4", "note": "The double hybrid lies 0.71 eV outside the other functionals' range for this value. Either side may be wrong, as where one determinant describes a species badly.", "ωB97M-V": 8.65, "PBE0-D3(BJ)": 8.56, "r²SCAN-D4": 8.6, "B2GP-PLYP-D3(BJ)": 9.35}, {"member": "MnI(CO)5", "note": "The double hybrid lies 0.84 eV outside the other functionals' range for this value. Either side may be wrong, as where one determinant describes a species badly. In B2GP-PLYP-D3(BJ), MnI(CO)5⁺ at the neutral's structure slid away from the electronic state that it started in.", "ωB97M-V": 8.42, "PBE0-D3(BJ)": 8.35, "r²SCAN-D4": 8.37, "B2GP-PLYP-D3(BJ)": 9.26}], "agreement": {"margin": 0.05, "all methods": {"on_each_member's_sign": {"agree": 6, "disagree": 0}, "on_each_pair's_order": {"agree": 12, "disagree": 1, "too_close_to_tell": 2}}, "PBE0-D3(BJ) against ωB97M-V": {"on_each_member's_sign": {"agree": 6, "disagree": 0}, "on_each_pair's_order": {"agree": 13, "disagree": 0, "too_close_to_tell": 2}, "mean_difference": -0.00333, "mean_absolute_difference_as_percent_of_the_mean_size": 0.7, "mean_absolute_difference_in_changes_between_members_as_percent_of_their_mean_size": 12.2}, "r²SCAN-D4 against ωB97M-V": {"on_each_member's_sign": {"agree": 6, "disagree": 0}, "on_each_pair's_order": {"agree": 12, "disagree": 1, "too_close_to_tell": 2}, "mean_difference": 0.055, "mean_absolute_difference_as_percent_of_the_mean_size": 1.1, "mean_absolute_difference_in_changes_between_members_as_percent_of_their_mean_size": 16.9}, "B2GP-PLYP-D3(BJ) against ωB97M-V": {"on_each_member's_sign": {"agree": 6, "disagree": 0}, "on_each_pair's_order": {"agree": 13, "disagree": 0, "too_close_to_tell": 2}, "mean_difference": 0.258, "mean_absolute_difference_as_percent_of_the_mean_size": 5.9, "mean_absolute_difference_in_changes_between_members_as_percent_of_their_mean_size": 83.0}, "CCSD(T) against ωB97M-V": {"on_each_member's_sign": {"agree": 4, "disagree": 0}, "on_each_pair's_order": {"agree": 5, "disagree": 0, "too_close_to_tell": 1}, "mean_difference": -0.0925, "mean_absolute_difference_as_percent_of_the_mean_size": 2.5, "mean_absolute_difference_in_changes_between_members_as_percent_of_their_mean_size": 35.5}}}, {"quantity": "the adiabatic ionisation energy, in eV", "methods_and_checks": ["Single points in PySCF, in a triple-zeta basis with diffuse functions (quadruple zeta for CCSD(T)), on ωB97X-D3(BJ) structures, with a shared spin–orbit shift and, unless the value is vertical, zero-point energy. A member may never have been made. Each ion has the lowest form that any start reached. Other isomers weren't searched for, and may lie lower. The check that follows covers only the members that are marked as within it. On 23 measured adiabatic ionisation energies of transition metals' compounds (small oxides, carbonyls, Cp compounds and three monofluorides), ωB97M-V is off by a mean of 0.22 eV (2.9%), which passes the limit of 5% that was set beforehand, as do its trends."], "members": [{"member": "MnI", "ωB97M-V": 7.5, "PBE0-D3(BJ)": 7.56, "r²SCAN-D4": 7.61, "B2GP-PLYP-D3(BJ)": 7.55, "CCSD(T)": 7.62}, {"member": "MnI(CO)", "note": "In the reference determinant of CCSD(T), MnI(CO) is a mixture of spins (⟨S²⟩ is 6.60, against 6.00 for a pure quintet), which makes CCSD(T) and B2GP-PLYP-D3(BJ) less sure.", "ωB97M-V": 7.05, "PBE0-D3(BJ)": 7.16, "r²SCAN-D4": 7.34, "B2GP-PLYP-D3(BJ)": 6.71, "CCSD(T)": 6.85}, {"member": "MnI(CO)2", "note": "In the reference determinant of B2GP-PLYP-D3(BJ), MnI(CO)2 is a mixture of spins (⟨S²⟩ is 6.57, against 6.00 for a pure quintet), which makes B2GP-PLYP-D3(BJ) less sure.", "ωB97M-V": 6.92, "PBE0-D3(BJ)": 7.14, "r²SCAN-D4": 7.43, "B2GP-PLYP-D3(BJ)": 6.67, "CCSD(T)": 6.77}, {"member": "MnI(CO)3", "note": "ωB97M-V is 0.53 eV from CCSD(T) for this value, so the main value is unsure. CCSD(T) is unsure, since its triples move it by 1.54 eV for this value. Its own record has more doubts.", "ωB97M-V": 6.71, "PBE0-D3(BJ)": 7.1, "r²SCAN-D4": 8.25, "B2GP-PLYP-D3(BJ)": 7.66, "CCSD(T)": 7.24}, {"member": "MnI(CO)4", "note": "The methods disagree on the spin of MnI(CO)4⁺: the quartet is lower in r²SCAN-D4, by up to 0.66 eV. The relaxed MnI(CO)4⁺ is taken as the sextet in every method. ωB97M-V lies 0.60 eV outside the other functionals' range for this value, so the main value is unsure. In smaller compounds of transition metals where it did so, CCSD(T) usually lay towards the others. Its own record has more doubts.", "ωB97M-V": 7.39, "PBE0-D3(BJ)": 7.99, "B2GP-PLYP-D3(BJ)": 8.71}, {"member": "MnI(CO)5", "note": "The double hybrid lies 0.90 eV outside the other functionals' range for this value. Either side may be wrong, as where one determinant describes a species badly.", "ωB97M-V": 8.17, "PBE0-D3(BJ)": 8.31, "r²SCAN-D4": 8.49, "B2GP-PLYP-D3(BJ)": 9.39}]}, {"quantity": "the adiabatic electron affinity, in eV", "methods_and_checks": ["Single points in PySCF, in a triple-zeta basis with diffuse functions (quadruple zeta for CCSD(T)), on ωB97X-D3(BJ) structures, with a shared spin–orbit shift and, unless the value is vertical, zero-point energy. A member may never have been made. Each ion has the lowest form that any start reached. Other isomers weren't searched for, and may lie lower. The check that follows covers only the members that are marked as within it. On 36 measured adiabatic electron affinities of transition metals' compounds (mostly oxides and carbonyls, with only two halides), ωB97M-V is off by a mean of 0.20 eV (9.8%), which passes the limit of 12% that was set beforehand, as do its trends."], "members": [{"member": "MnI", "ωB97M-V": 1.73, "PBE0-D3(BJ)": 1.37, "r²SCAN-D4": 1.24, "B2GP-PLYP-D3(BJ)": 1.55, "CCSD(T)": 1.6}, {"member": "MnI(CO)", "note": "In the reference determinant of CCSD(T), MnI(CO) is a mixture of spins (⟨S²⟩ is 6.60, against 6.00 for a pure quintet), which makes CCSD(T) and B2GP-PLYP-D3(BJ) less sure. In ωB97M-V, MnI(CO)⁻ is a mixture of spins (⟨S²⟩ is 4.53, against 3.75 for a pure quartet), and no energy is corrected for that.", "ωB97M-V": 1.24, "PBE0-D3(BJ)": 1.37, "r²SCAN-D4": 1.62, "B2GP-PLYP-D3(BJ)": 1.19, "CCSD(T)": 1.4}, {"member": "MnI(CO)2", "note": "In the reference determinant of B2GP-PLYP-D3(BJ), MnI(CO)2 is a mixture of spins (⟨S²⟩ is 6.57, against 6.00 for a pure quintet), which makes B2GP-PLYP-D3(BJ) less sure. In ωB97M-V, MnI(CO)2⁻ is a mixture of spins (⟨S²⟩ is 4.46, against 3.75 for a pure quartet), and no energy is corrected for that.", "ωB97M-V": 1.69, "PBE0-D3(BJ)": 1.88, "r²SCAN-D4": 2.18, "B2GP-PLYP-D3(BJ)": 1.64, "CCSD(T)": 1.85}, {"member": "MnI(CO)3", "note": "The quintet of MnI(CO)3 lies too close to its singlet to be sure of its spin. In the reference determinant of CCSD(T), MnI(CO)3⁻ is a mixture of spins (⟨S²⟩ is 1.17, against 0.75 for a pure doublet), which makes CCSD(T) and B2GP-PLYP-D3(BJ) less sure.", "ωB97M-V": 2.07, "PBE0-D3(BJ)": 2.31, "r²SCAN-D4": 2.42, "B2GP-PLYP-D3(BJ)": 1.64, "CCSD(T)": 2.23}, {"member": "MnI(CO)4", "note": "In the reference determinant of B2GP-PLYP-D3(BJ), MnI(CO)4⁻ is a mixture of spins (⟨S²⟩ is 1.31, against 0.75 for a pure doublet), which makes B2GP-PLYP-D3(BJ) less sure.", "ωB97M-V": 2.3, "PBE0-D3(BJ)": 2.58, "r²SCAN-D4": 2.74, "B2GP-PLYP-D3(BJ)": 2.2}, {"member": "MnI(CO)5", "note": "In the reference determinant of B2GP-PLYP-D3(BJ), MnI(CO)5⁻ is a mixture of spins (⟨S²⟩ is 1.13, against 0.75 for a pure doublet), which makes B2GP-PLYP-D3(BJ) less sure.", "ωB97M-V": 1.41, "PBE0-D3(BJ)": 1.76, "r²SCAN-D4": 1.97, "B2GP-PLYP-D3(BJ)": 1.54}], "agreement": {"margin": 0.05, "all methods": {"on_each_member's_sign": {"agree": 6, "disagree": 0}, "on_each_pair's_order": {"agree": 11, "disagree": 2, "too_close_to_tell": 2}}, "PBE0-D3(BJ) against ωB97M-V": {"on_each_member's_sign": {"agree": 6, "disagree": 0}, "on_each_pair's_order": {"agree": 12, "disagree": 1, "too_close_to_tell": 2}, "mean_difference": 0.138, "mean_absolute_difference_as_percent_of_the_mean_size": 14.8, "mean_absolute_difference_in_changes_between_members_as_percent_of_their_mean_size": 55.3}, "r²SCAN-D4 against ωB97M-V": {"on_each_member's_sign": {"agree": 6, "disagree": 0}, "on_each_pair's_order": {"agree": 12, "disagree": 2, "too_close_to_tell": 1}, "mean_difference": 0.288, "mean_absolute_difference_as_percent_of_the_mean_size": 26.0, "mean_absolute_difference_in_changes_between_members_as_percent_of_their_mean_size": 78.3}, "B2GP-PLYP-D3(BJ) against ωB97M-V": {"on_each_member's_sign": {"agree": 6, "disagree": 0}, "on_each_pair's_order": {"agree": 12, "disagree": 0, "too_close_to_tell": 3}, "mean_difference": -0.113, "mean_absolute_difference_as_percent_of_the_mean_size": 9.0, "mean_absolute_difference_in_changes_between_members_as_percent_of_their_mean_size": 44.3}, "CCSD(T) against ωB97M-V": {"on_each_member's_sign": {"agree": 4, "disagree": 0}, "on_each_pair's_order": {"agree": 5, "disagree": 0, "too_close_to_tell": 1}, "mean_difference": 0.0875, "mean_absolute_difference_as_percent_of_the_mean_size": 9.1, "mean_absolute_difference_in_changes_between_members_as_percent_of_their_mean_size": 34.4}}}, {"quantity": "the peak of the total cross section for ionisation by electrons, in Å²", "methods_and_checks": ["The binary-encounter-Bethe (BEB) model, on PySCF's Hartree–Fock orbitals with its threshold moved to DFT's ionisation energy, or on G₀W₀'s levels from ωB97X-D3(BJ). Both have core potentials beyond Ne. On 1 measured peak cross section of a transition metal's compound, BEB on Hartree–Fock's levels is off by 0.30 Å² (2.0%), but that is too few to judge."], "members": [{"member": "MnI", "BEB on Hartree–Fock's levels": 9.66, "BEB on G₀W₀'s levels": 10.0}, {"member": "MnI(CO)", "note": "In the reference determinant of CCSD(T), MnI(CO) is a mixture of spins (⟨S²⟩ is 6.60, against 6.00 for a pure quintet), which makes CCSD(T) and B2GP-PLYP-D3(BJ) less sure.", "BEB on Hartree–Fock's levels": 10.9, "BEB on G₀W₀'s levels": 12.3}, {"member": "MnI(CO)2", "note": "In the reference determinant of B2GP-PLYP-D3(BJ), MnI(CO)2 is a mixture of spins (⟨S²⟩ is 6.57, against 6.00 for a pure quintet), which makes B2GP-PLYP-D3(BJ) less sure.", "BEB on Hartree–Fock's levels": 13.1, "BEB on G₀W₀'s levels": 15.3}, {"member": "MnI(CO)3", "note": "The quintet of MnI(CO)3 lies too close to its singlet to be sure of its spin.", "BEB on Hartree–Fock's levels": 15.7, "BEB on G₀W₀'s levels": 17.1}, {"member": "MnI(CO)4", "BEB on Hartree–Fock's levels": 17.4, "BEB on G₀W₀'s levels": 20.4}, {"member": "MnI(CO)5", "BEB on Hartree–Fock's levels": 20.2, "BEB on G₀W₀'s levels": 23.4}], "agreement": {"BEB on G₀W₀'s levels against BEB on Hartree–Fock's levels": {"on_each_member's_sign": {"agree": 6, "disagree": 0}, "on_each_pair's_order": {"agree": 15, "disagree": 0}, "mean_difference": 1.92, "mean_absolute_difference_as_percent_of_the_mean_size": 13.3, "mean_absolute_difference_in_changes_between_members_as_percent_of_their_mean_size": 26.6}}}, {"quantity": "the mean static electronic polarisability, in Å³", "methods_and_checks": ["ωB97M-V without its VV10 term, in PySCF, with all electrons in x2c-TZVPPall and diffuse functions. The polarisability is the electronic part alone, from the dipole in small static fields. The check that follows covers only the members that are marked as within it. On 16 measured polarisabilities (of hydrides, halides, three metallocenes and OsO4), ωB97M-V is off by a mean of 0.31 Å³ (3.6%), which passes the limit of 6% that was set beforehand, as do its trends."], "members": [{"member": "MnI", "ωB97M-V": 12.5}, {"member": "MnI(CO)", "note": "In the reference determinant of CCSD(T), MnI(CO) is a mixture of spins (⟨S²⟩ is 6.60, against 6.00 for a pure quintet), which makes CCSD(T) and B2GP-PLYP-D3(BJ) less sure.", "ωB97M-V": 15.0}, {"member": "MnI(CO)2", "note": "In the reference determinant of B2GP-PLYP-D3(BJ), MnI(CO)2 is a mixture of spins (⟨S²⟩ is 6.57, against 6.00 for a pure quintet), which makes B2GP-PLYP-D3(BJ) less sure.", "ωB97M-V": 16.1}, {"member": "MnI(CO)3", "note": "The quintet of MnI(CO)3 lies too close to its singlet to be sure of its spin.", "ωB97M-V": 16.7}, {"member": "MnI(CO)4", "ωB97M-V": 18.6}, {"member": "MnI(CO)5", "ωB97M-V": 20.2}]}]}